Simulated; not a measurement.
{"material": "amorphous Hf₅₈Si₂₉Ti₁₃ oxide", "nominal_atomic_percent": {"Hf": 19.33, "O": 66.67, "Si": 9.67, "Ti": 4.33}, "how_its_cells_were_made": "The learned potential PET-MAD-S 1.6 cooled 6 melts of about 100 atoms (starting temperature 3900 to 4400 K) at 85 to 98 K/ps, with its pressure corrected to DFT's, to 45% of their starting temperature, and then to 300 K in a few ps. VASP, in r²SCAN+rVV10 without spin, then relaxed each glass's atoms and volume at 0 K. Springs kept the hot anions from pairing. So fast a quench leaves more disorder than a real glass has, and the composition may really crystallise or unmix.", "cells": 6, "density": {"method": "The volume that VASP's r²SCAN+rVV10 gave after the learned potential's quench.", "known_error": "It was 4% from the measured density (root mean square) in 45 oxide glasses and dense films.", "g_per_cm3": 6.53}, "thermal_conductivity": {"method": "Calculated by the harmonic theory of Allen and Feldman, in r²SCAN+rVV10 without spin, by our plane-wave PAW DFT code. That relaxed each cell's atoms again at its volume, to 0.003 eV/Å, and found its force constants by perturbation theory, at 500 eV and Γ. They were interpolated to 4×4×4 wavevectors, with the long-ranged forces of the Born charges. A mode's diffusivity sums its couplings to the others by the heat flux, and we gave that sum's delta function a Gaussian's standard deviation of 1.2 to 1.3 meV, which is four spacings of the lower half of the modes. The modes have Bose–Einstein statistics, and the structure is frozen at every temperature. Anharmonicity, the long free paths of sound waves, any electrons' heat and a film's interfaces are left out.", "known_error": "It usually reads low, and it failed its check on films. For about 55 bulk oxide glasses at room temperature, it gave a median 0.8 of the measured value, and 0.65 to 1.1 for eight in ten. About a quarter of those were measured as diffusivities, which we multiplied by our own heat capacities. For 19 oxide and nitride films the median was 0.8 too, but that range was 0.5 to 1.6, and it predicted the changes between one laboratory's films no better than assuming none. In–Zn and In–Ga–Zn oxides read 0.45 to 0.75, and no oxide of Hf or Zr could be checked. Other temperatures are nearly unchecked, and the cold values can be much lower still, as Si₃N₄'s was at 100 K.", "numerical_tests": "In tests on three to fourteen oxide cells each, other k-points, a higher cutoff or HSE06 moved the value at 300 K by under 2%. Twice the atoms moved Al₂O₃'s by 2%, and SiO₂'s by −1 ± 8%. VASP's force constants, with our own sum, agreed within 3% in two cells.", "at_300_k_w_per_m_k": 0.699, "its_standard_error_over_the_cells": 0.02, "by_cell_at_300_k_w_per_m_k": {"1": 0.63, "2": 0.728, "3": 0.718, "4": 0.713, "5": 0.729, "6": 0.676}, "thermal_diffusivity_at_300_k_mm2_per_s": 0.305, "by_temperature_w_per_m_k": {"100 K": 0.344, "150 K": 0.474, "200 K": 0.572, "250 K": 0.645, "300 K": 0.699, "400 K": 0.771, "500 K": 0.813, "600 K": 0.839}}, "minimum_thermal_conductivity": {"method": "Cahill and Pohl's formula, for comparison, with the speeds of sound from Voigt's averages of VASP's r²SCAN+rVV10 elastic constants. For those a learned potential proposed how the ions follow a strain.", "known_error": "For about 75 oxides and nitrides, the value at 300 K was a median 1.0 times the measured one, and 0.7 to 1.6 for eight in ten. Such cells' Young's moduli average about a fifth under the measured ones, so the speeds are probably a tenth low.", "longitudinal_and_transverse_speeds_km_per_s": [4.74, 2.55], "at_300_k_w_per_m_k": 0.91, "at_high_temperature_w_per_m_k": 1.0}, "thermodynamics": {"method": "Our harmonic sums over the same r²SCAN+rVV10 modes of our DFT code, at constant volume.", "known_error": "They weren't checked against measurements. They leave out anharmonicity, expansion, the glass transition and the configurational entropy.", "heat_capacity_j_per_g_k": {"100 K": 0.141, "150 K": 0.213, "200 K": 0.271, "250 K": 0.316, "300 K": 0.351, "400 K": 0.399, "500 K": 0.428, "600 K": 0.447}, "vibrational_entropy_at_300_k_j_per_k_and_mole_of_atoms": 18.2, "zero_point_energy_mev_per_atom": 79.2}, "vibrations": {"method": "Our sums over the same harmonic r²SCAN+rVV10 modes and Allen–Feldman diffusivities of our DFT code, with the cells pooled. A participation ratio is 1 where all atoms share a mode's energy equally.", "known_error": "They weren't checked against measurements. In four cells of various glasses, VASP's wavenumbers agreed within about 5 cm⁻¹ (root mean square). So small a cell describes the lowest band poorly, and overstates a localised mode's participation ratio.", "columns": ["per cent of the modes", "their mean diffusivity in mm²/s", "per cent of the conductivity at 300 K", "their mean participation ratio at Γ", "per cent of the infrared intensity at Γ, by the Born charges of every cell"], "by_wavenumber_per_cm": {"0 to 100": [8.5, 0.533, 21.0, 0.2, 0.6], "100 to 200": [16.5, 0.348, 25.6, 0.31, 3.6], "200 to 300": [14.6, 0.261, 15.9, 0.38, 8.7], "300 to 400": [13.2, 0.264, 12.9, 0.35, 14.6], "400 to 500": [12.3, 0.247, 9.8, 0.31, 16.4], "500 to 600": [10.9, 0.24, 7.1, 0.29, 13.1], "600 to 700": [6.7, 0.271, 4.0, 0.23, 9.4], "700 to 800": [4.6, 0.199, 1.6, 0.17, 7.0], "800 to 900": [4.0, 0.142, 0.8, 0.11, 7.3], "900 to 1000": [5.0, 0.162, 0.8, 0.11, 10.6], "1000 to 1100": [2.9, 0.196, 0.5, 0.08, 6.9], "1100 to 1200": [0.7, 0.084, 0.0, 0.03, 1.8], "1200 to 1300": [0.1, 0.011, 0.0, 0.02, 0.1]}}, "dielectric_response": {"method": "Perturbation theory in r²SCAN+rVV10 by our DFT code, on a shifted 2×2×2 mesh, with the ions' part from the harmonic modes at Γ. One soft mode can dominate that part in a cell, so these are medians over every cell.", "known_error": "These weren't themselves checked against measurements. In 356 oxide cells both constants were a median 2% above those of a method in VASP, whose static constant erred by about 25% against measured oxides. That one was 1.6 to 1.8 times too high for five of nine films with much La or Zr, and only 0.4 to 0.6 of the four highest measured constants, those of Nb₂O₅, SrTa₂O₆, LaLuO₃ and a bismuth borate.", "electronic_dielectric_constant": 3.75, "static_dielectric_constant": 14.6, "mean_born_charges_e": {"Hf": 4.88, "O": -2.24, "Si": 3.65, "Ti": 4.53}}, "run_times": ["r²SCAN+rVV10 relaxation, perturbation theory with a field and Allen–Feldman sums in our DFT code, 6 runs (99 to 102 atoms): 525 to 745 s each on 16 vCPUs (AMD EPYC)."]}